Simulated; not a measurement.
{"reaction": "[Zr(OH)₄(H₂O)₂] + C₄H₇NO₄ ⇌ [Zr(C₄H₅NO₄)(OH)₂(H₂O)₂] + 2 H₂O", "what": "Exchange of hydroxide, oxide or water for C₄H₇NO₄, to give Zr(IV) with 1 × iminodiacetate, at a net charge of 0", "ligand": {"name": "iminodiacetate", "as_a_neutral_molecule": "C₄H₇NO₄", "SMILES_without_its_movable_protons,_and_with_its_donors_numbered": "[NH:1](CC([O-:4])=[O:5])CC([O-:2])=[O:3]"}, "about": "An equilibrium in water at 25 °C and infinite dilution, of the sort that decides what wet etches, cleans and polishes dissolve and keep in solution. A complex here has one central atom, and is given in its lowest form found, with whatever number of bound waters that has. Ions and ligands are crossed to fill series, so many of these species would really precipitate, polymerise or react further, or form too slowly to be seen, and none of that is considered.", "series": ["Exchange of hydroxide, oxide or water for C₄H₇NO₄, to give M(IV) with 1 × iminodiacetate, at a net charge of 0", "Exchange of hydroxide, oxide or water for L, with a charge of 0, to give Zr(IV) with 1 × L, at a net charge of 0", "Exchange of hydroxide, oxide or water for C₄H₇NO₄, to give Zr(IV) with n × iminodiacetate, at a net charge of 0", "Exchange of hydroxide, oxide or water for C₄H₇NO₄, to give Zr(IV) with 1 × iminodiacetate, at a net charge of q"], "method": {"solvent": "There are two models of the water, both inside a continuum. The fuller one gives each solute 12 explicit outer waters, beyond any that are bound to its centre. The other has no outer waters. The continuum has no hydrogen bonds, and hydrates small or highly charged ions too weakly, so without outer waters a reaction that neutralises charge is often too favourable by many powers of ten.", "structures": "The learned potential OrbMol-v2, with a cheap continuum and corrections from DFT, searched the number of bound waters, the donors, the protons' places, the shape and the conformation. The lowest forms were then relaxed in B3LYP-D4 by PySCF, in C-PCM water with SMD's radii, with def2-SVP on H to F, def2-TZVP on heavier atoms (less the main groups' f functions), and diffuse functions on N, chalcogens and halogens. They were ranked by their free energy in ωB97M-V, the main method, less 8 kJ/mol for each bound water, which is our estimate of its gain from outer waters. The lowest was given outer waters, as were any close second and any likely form with one or two more bound waters, which may last only among outer ones. The lowest of those was then taken, by that method and the potential's vibrations, or by DFT's own where those were in doubt. It's used in every method. The model with no outer waters uses the form from which that cluster was begun, which needn't be its own lowest. Except under its clusters, a species is described below as it is with no outer waters.", "outer_waters": "The learned potential searched about 250 arrangements of the outer waters on that form, and B3LYP-D4 relaxed the whole of the likeliest cluster in which the solute keeps its protons and ligands. Its vibrations are from one-sided differences of DFT's forces, less the potential's estimate of their anharmonic error. A solute X has the chemical potential of X(H₂O)₁₂, less that of (H₂O)₁₂ at a twelfth of the liquid's concentration. One minimum so stands for the liquid's many arrangements. Bound waters may come off as it relaxes, which leaves more than 12 outer ones, and those further ones are subtracted at water's own chemical potential. The solute's conformation isn't searched again among the waters, so it may keep an inner hydrogen bond that they would really open. A free ligand, or an ion with only water's ligands, usually has the mean of two or three independent searches. Any CCSD(T) value with outer waters is ωB97M-V's, plus what CCSD(T) changes in the reaction without them, in which each proton is for this counted as H₃O⁺ less H₂O. There is none if a species has another form among the waters.", "free_energies": "All methods share the terms for nuclear motion: a rigid rotor with B3LYP-D4's unscaled harmonic vibrations, from differences of its forces, with Grimme's free-rotor entropy for modes under about 100 cm⁻¹. Small imaginary wavenumbers, which waters' nearly free turns often give, count as real. The terms include the spin's multiplicity and the symmetry number, which for a complex and its clusters is that of its donors on the nearest ideal polyhedron, halved if it's chiral and its ligand isn't. A linear complex has the whole molecule's, if that is larger. Other forms, conformers and orbital degeneracy aren't counted. Solutes are at 1 mol/L, and water is the pure liquid.", "stand_ins": "So it searched again, with a closed-shell element standing in for the centre, for the outer waters of [Zr(OH)₄(H₂O)₂], and for the outer waters of [Zr(C₄H₅NO₄)(OH)₂(H₂O)₂]. DFT relaxed both results with the real element, and the second was taken if it was clearly lower or a new form.", "energies": "Final energies are single points by PySCF, in the def2-TZVPD basis with density fitting, in SMD's continuum of water at 25 °C, with SMD18's radii for Br and I and at least 2 Å for each metal. Elements past Kr have def2's scalar-relativistic core potentials, and there is no other relativity, no spin–orbit coupling and no counterpoise correction. The second continuum is C-PCM, with 1.2 times the van der Waals radii (1.32 Å for H, and at least 2.4 Å for metals) and no surface tensions. The values in a vacuum are on the same structures. There most ions with two or more negative charges don't bind their last electrons, which only the basis holds in. CCSD(T) is a composite estimate of its basis limit in a vacuum, with ωB97M-V's solvation energy added: Hartree–Fock in quadruple zeta, MP2's correlation extrapolated from triple and quadruple zeta (both by PySCF), and Psi4's DLPNO-CCSD(T) less its local MP2 in triple zeta, with its normal cut-offs, but for a tight one on pairs and looser ones on triples. The bases are jun-cc-pV(n+d)Z for H, B to F and Al to Cl, cc-pwCVnZ for the d block, and aug-cc-pwCVnZ less its highest diffuse shell for the heavier p block, with core potentials from Cu on. The d block's outer cores and the heavier p block's d shells are correlated, and other cores are frozen. On 14 small reactions of ours, the local approximation was 0.014 eV (0.6% of their mean size) from canonical CCSD(T) on average, and at most 0.04 eV (3%), and bound every complex a little too weakly. ", "water": "With outer waters, a water molecule's chemical potential is the step from (H₂O)₁₂ to (H₂O)₁₃, by the means of about 16 searches of each. Without them, it's that of one molecule in the continuum, at 55.34 mol/L.", "properties": "Charges, spins and Wiberg's bond orders are of ωB97M-V's orbitals in SMD, in intrinsic atomic orbitals that are built on the free atoms' Hartree–Fock orbitals. The frontier levels are that calculation's too, where the lowest empty one is often a diffuse state, and the dipole is about the centre of mass.", "tests": "Of 464 species that were searched again with twice the starts, 13 came out over 14 kJ/mol lower with outer waters, which is 2.5 powers of ten in a constant, and 13 as much higher. The largest fall was 25 kJ/mol. Of 925 searches of outer waters on ions that had several, 1 ended over 25 kJ/mol above their middle one, or the lower of two. Such a stray is left out, but wouldn't be noticed in a complex with a ligand, which nearly always has only one. In 189 reactions with no outer waters, ωB97M-V/def2-QZVPPD was 2.9 kJ/mol from the main method on average (4.2% of their free energies' mean size). In 189 reactions with no outer waters, ωB97M-V by Psi4 was 0.9 kJ/mol from the main method on average (1.3% of their free energies' mean size).", "runs": "The runs below include those on rival forms, whose warnings needn't apply to the forms that are used."}, "results": [{"model": "with 12 outer waters", "equation": "[Zr(OH)₄(H₂O)₂] + C₄H₇NO₄ ⇌ [Zr(C₄H₅NO₄)(OH)₂(H₂O)₂] + 2 H₂O", "known_error": "We found too few measured constants of this sort to check it. As a rough guide, this is the check of our binding constants. Against 553 binding constants that were measured, or follow from measured constants, ωB97M-V's values with 12 outer waters were 2.5 powers of ten off on average (50% of their mean size), with a mean error of +1.8.", "scatter": "Independent searches of one solute's outer waters scatter by about 6 kJ/mol, which here is a standard deviation of about 1.3 in the value.", "log₁₀ K of exchange": {"ωB97M-V": 11.4, "PBE0-D3(BJ)": 10.6, "r²SCAN-D4": 9.1, "CCSD(T)": 12.1}, "agreement": "The 4 methods agree in sign, and span 3.0, or 26% of ωB97M-V's value. They share the structures and the model of the water, whose errors aren't in that spread."}, {"model": "with no outer waters", "equation": "[Zr(OH)₄(H₂O)₂] + C₄H₇NO₄ ⇌ [Zr(C₄H₅NO₄)(OH)₂(H₂O)₂] + 2 H₂O", "known_error": "We found too few measured constants of this sort to check it. As a rough guide, this is the check of our binding constants. Against 553 binding constants that were measured, or follow from measured constants, ωB97M-V's values with no outer waters were 9.3 powers of ten off on average (185% of their mean size), with a mean error of +9.3.", "log₁₀ K of exchange": {"ωB97M-V": 15.1, "PBE0-D3(BJ)": 14.6, "r²SCAN-D4": 13.5, "LC-ωPBE-D3(BJ)": 15.7, "CCSD(T)": 15.8}, "agreement": "The 5 methods agree in sign, and span 2.3, or 15% of ωB97M-V's value. They share the structures and the model of the water, whose errors aren't in that spread.", "in_another_continuum": {"ωB97M-V in C-PCM": 17.1}}], "free_energy's_parts_kJ_per_mol": {"ωB97M-V energy in a vacuum": -179.0, "ωB97M-V SMD solvation": 92.1, "B3LYP-D4 nuclear motion, with spin and symmetry": 0.4, "total with no outer waters": -86.5, "ωB97M-V change to the model with outer waters": 21.1, "total with 12 outer waters": -65.3}, "species": [{"species": "[Zr(OH)₄(H₂O)₂]", "spin": "singlet", "coordination_number": 6, "shape": "distorted octahedral", "opposite_each_other": ["H₂O and OH", "H₂O and OH", "OH and OH"], "bonds_to_the_centre": [{"donor": "OH", "B3LYP-D4_lengths_Å": [2.015, 2.015, 2.033, 2.061], "ωB97M-V_bond_orders": [0.83, 0.83, 0.79, 0.7]}, {"donor": "H₂O", "B3LYP-D4_lengths_Å": [2.362, 2.386], "ωB97M-V_bond_orders": [0.27, 0.25]}], "ωB97M-V_charges_e": {"Zr": 1.71, "H₂O, on average": 0.15, "OH, on average": -0.51}, "most_positive_proton": {"on": "O", "ωB97M-V_charge_e": 0.434, "B3LYP-D4_bond_length_Å": 0.97}, "ωB97M-V_levels_eV": {"highest filled": -10.62, "lowest empty": 0.563}, "ωB97M-V_dipole_D": 12.21, "ωB97M-V_SMD_solvation_energy_kJ_per_mol": -176.8, "CCSD_T1_diagnostic": 0.0161, "B3LYP-D4_zero_point_energy_kJ_per_mol": 250.1, "symmetry_number": 2, "searched": {"relaxations by the learned potential": 264, "constitutions ranked by DFT": 14, "forms that DFT began to relax": 6}, "other_forms": [{"form": "[Zr(OH)₄(H₂O)]", "spin": "singlet", "shape": "trigonal bipyramidal", "donors": {"OH": 4, "H₂O": 1}, "free_energy_above_it_with_no_outer_waters_kJ_per_mol": {"ωB97M-V": 7.4, "PBE0-D3(BJ)": 0.7, "r²SCAN-D4": 7.3, "LC-ωPBE-D3(BJ)": 3.1}}, {"form": "[Zr(OH)₄(H₂O)₃]", "spin": "singlet", "shape": "capped octahedral", "donors": {"H₂O": 3, "OH": 4}, "free_energy_above_it_with_no_outer_waters_kJ_per_mol": {"ωB97M-V": 27.1, "PBE0-D3(BJ)": 32.0, "r²SCAN-D4": 24.3, "LC-ωPBE-D3(BJ)": 34.2}}], "its_clusters_with_outer_waters": [{"hydrogen_bonds_given_to_the_outer_waters": 7, "hydrogen_bonds_taken_from_them": 5, "ωB97M-V_charge_on_them_e": 0.01, "B3LYP-D4_bonds_to_the_centre_Å": {"OH": [2.018, 2.043, 2.054, 2.1], "H₂O": [2.294, 2.315]}, "ωB97M-V_chemical_potential_less_that_with_no_outer_waters_kJ_per_mol": -18.4}, {"hydrogen_bonds_given_to_the_outer_waters": 7, "hydrogen_bonds_taken_from_them": 4, "ωB97M-V_charge_on_them_e": 0.1, "B3LYP-D4_bonds_to_the_centre_Å": {"OH": [2.018, 2.028, 2.04, 2.074], "H₂O": [2.307, 2.366]}, "ωB97M-V_chemical_potential_less_that_with_no_outer_waters_kJ_per_mol": -4.7}, {"hydrogen_bonds_given_to_the_outer_waters": 8, "hydrogen_bonds_taken_from_them": 7, "ωB97M-V_charge_on_them_e": -0.05, "B3LYP-D4_bonds_to_the_centre_Å": {"OH": [2.003, 2.031, 2.077, 2.115], "H₂O": [2.304, 2.339]}, "ωB97M-V_chemical_potential_less_that_with_no_outer_waters_kJ_per_mol": -9.5}]}, {"species": "C₄H₇NO₄", "spin": "singlet", "the_ligands'_movable_protons_are_on": {"amine N": 1, "carboxyl O": 1}, "most_positive_proton": {"on": "O", "ωB97M-V_charge_e": 0.438, "B3LYP-D4_bond_length_Å": 0.977}, "ωB97M-V_most_negative_donor's_charge_e": -0.74, "ωB97M-V_levels_eV": {"highest filled": -10.033, "lowest empty": 0.882}, "ωB97M-V_dipole_D": 14.89, "ωB97M-V_SMD_solvation_energy_kJ_per_mol": -180.3, "CCSD_T1_diagnostic": 0.0157, "B3LYP-D4_zero_point_energy_kJ_per_mol": 326.2, "symmetry_number": 1, "searched": {"relaxations by the learned potential": 440, "constitutions ranked by DFT": 4, "forms that DFT began to relax": 13}, "its_clusters_with_outer_waters": [{"hydrogen_bonds_given_to_the_outer_waters": 3, "hydrogen_bonds_taken_from_them": 6, "ωB97M-V_charge_on_them_e": -0.02, "ωB97M-V_chemical_potential_less_that_with_no_outer_waters_kJ_per_mol": -15.5}, {"hydrogen_bonds_given_to_the_outer_waters": 3, "hydrogen_bonds_taken_from_them": 6, "ωB97M-V_charge_on_them_e": -0.07, "ωB97M-V_chemical_potential_less_that_with_no_outer_waters_kJ_per_mol": -14.1}, {"hydrogen_bonds_given_to_the_outer_waters": 3, "hydrogen_bonds_taken_from_them": 6, "ωB97M-V_charge_on_them_e": -0.05, "ωB97M-V_chemical_potential_less_that_with_no_outer_waters_kJ_per_mol": -10.0}]}, {"species": "[Zr(C₄H₅NO₄)(OH)₂(H₂O)₂]", "spin": "singlet", "coordination_number": 7, "shape": "pentagonal bipyramidal", "opposite_each_other": ["H₂O and OH", "H₂O and carboxyl O of C₄H₅NO₄"], "bonds_to_the_centre": [{"donor": "carboxyl O of C₄H₅NO₄", "B3LYP-D4_lengths_Å": [2.178, 2.197], "ωB97M-V_bond_orders": [0.48, 0.45]}, {"donor": "amine N of C₄H₅NO₄", "B3LYP-D4_lengths_Å": [2.399], "ωB97M-V_bond_orders": [0.34]}, {"donor": "OH", "B3LYP-D4_lengths_Å": [1.98, 2.04], "ωB97M-V_bond_orders": [0.92, 0.79]}, {"donor": "H₂O", "B3LYP-D4_lengths_Å": [2.315, 2.338], "ωB97M-V_bond_orders": [0.32, 0.28]}], "ωB97M-V_charges_e": {"Zr": 1.71, "C₄H₅NO₄": -1.15, "OH, on average": -0.46, "H₂O, on average": 0.18}, "most_positive_proton": {"on": "O", "ωB97M-V_charge_e": 0.442, "B3LYP-D4_bond_length_Å": 0.971}, "ωB97M-V_levels_eV": {"highest filled": -10.164, "lowest empty": 0.62}, "ωB97M-V_dipole_D": 8.89, "ωB97M-V_SMD_solvation_energy_kJ_per_mol": -203.3, "CCSD_T1_diagnostic": 0.0165, "B3LYP-D4_zero_point_energy_kJ_per_mol": 457.3, "symmetry_number": 0.5, "searched": {"relaxations by the learned potential": 264, "constitutions ranked by DFT": 32, "forms that DFT began to relax": 9}, "other_forms": [{"form": "[Zr(C₄H₅NO₄)(OH)₂(H₂O)₃]", "spin": "singlet", "shape": "dodecahedral", "donors": {"amine N of C₄H₅NO₄": 1, "carboxyl O of C₄H₅NO₄": 2, "H₂O": 3, "OH": 2}, "free_energy_above_it_with_no_outer_waters_kJ_per_mol": {"ωB97M-V": 19.2, "PBE0-D3(BJ)": 26.3, "r²SCAN-D4": 18.6, "LC-ωPBE-D3(BJ)": 26.1}}, {"form": "[Zr(C₄H₅NO₄)(OH)₂(H₂O)]", "spin": "singlet", "shape": "octahedral", "donors": {"amine N of C₄H₅NO₄": 1, "carboxyl O of C₄H₅NO₄": 2, "OH": 2, "H₂O": 1}, "free_energy_above_it_with_no_outer_waters_kJ_per_mol": {"ωB97M-V": 9.5, "PBE0-D3(BJ)": 3.3, "r²SCAN-D4": 9.5, "LC-ωPBE-D3(BJ)": 4.4}}], "B3LYP-D4_harmonic_wavenumbers_cm⁻¹": "32 58 68 80 90 115 122 125 142 149 157 178 194 202 216 229 234 248 258 267 288 308 327 335 350 354 386 485 492 520 548 553 596 598 613 621 731 734 938 945 968 970 1059 1106 1148 1204 1313 1314 1341 1359 1387 1418 1438 1477 1535 1564 1660 1667 3063 3064 3121 3123 3469 3744 3748 3817 3829 3830 3832", "B3LYP-D4_atoms_Å": "Zr 0.000 0.000 0.000; N 2.128 -1.097 -0.146; C 1.990 -2.480 -0.620; C 0.809 -2.565 -1.577; O -0.030 -1.582 -1.497; O 0.676 -3.527 -2.338; C 2.911 -0.924 1.085; C 2.583 0.425 1.714; O 1.470 0.957 1.324; O 3.332 0.928 2.555; H 2.588 -0.558 -0.887; H 2.904 -2.857 -1.103; H 1.765 -3.133 0.238; H 3.994 -1.017 0.915; H 2.615 -1.700 1.810; O -1.676 0.484 -1.059; O 1.116 1.372 -1.529; O -0.941 1.852 1.022; O -0.579 -1.233 1.436; H -1.272 -1.908 1.450; H -1.899 -0.105 -1.794; H 0.589 1.834 -2.201; H -1.595 2.361 0.516; H -0.342 2.487 1.448; H 1.790 2.000 -1.223", "forms_compared_with_outer_waters": {"about": "Each is from its own search, and as DFT left it. Their free energies are by ωB97M-V and the learned potential's vibrations, and are unsure by about 10 kJ/mol. ", "forms": [{"form": "[Zr(C₄H₅NO₄)(OH)₂(H₂O)₂]", "spin": "singlet", "shape": "pentagonal bipyramidal", "donors": {"amine N of C₄H₅NO₄": 1, "carboxyl O of C₄H₅NO₄": 2, "OH": 2, "H₂O": 2}, "free_energy_kJ_per_mol": 0}, {"form": "[Zr(C₄H₅NO₄)(OH)₂(H₂O)₃]", "spin": "singlet", "shape": "dodecahedral", "donors": {"amine N of C₄H₅NO₄": 1, "carboxyl O of C₄H₅NO₄": 2, "H₂O": 3, "OH": 2}, "free_energy_kJ_per_mol": 3}]}, "its_clusters_with_outer_waters": [{"hydrogen_bonds_given_to_the_outer_waters": 6, "hydrogen_bonds_taken_from_them": 7, "ωB97M-V_charge_on_them_e": -0.01, "B3LYP-D4_bonds_to_the_centre_Å": {"carboxyl O of C₄H₅NO₄": [2.19, 2.205], "amine N of C₄H₅NO₄": [2.388], "OH": [1.972, 2.1], "H₂O": [2.264, 2.301]}, "ωB97M-V_chemical_potential_less_that_with_no_outer_waters_kJ_per_mol": -21.0}], "the_first_cluster's_B3LYP-D4_atoms_Å": "Zr 0.000 0.000 0.000; N 1.981 -1.322 0.165; C 1.756 -2.708 -0.253; C 0.709 -2.727 -1.356; O -0.085 -1.705 -1.372; O 0.632 -3.676 -2.144; C 2.606 -1.144 1.481; C 2.460 0.318 1.871; O 1.527 0.956 1.272; O 3.198 0.832 2.735; H 2.619 -0.874 -0.510; H 2.677 -3.207 -0.591; H 1.347 -3.284 0.593; H 3.663 -1.448 1.495; H 2.066 -1.744 2.230; O -1.928 0.236 -0.797; O 1.125 0.915 -1.740; O -0.560 2.198 0.383; O -0.621 -0.972 1.599; H -1.274 -0.686 2.280; H -2.299 -0.517 -1.278; H 0.586 1.176 -2.542; H -1.179 2.581 -0.282; H 0.192 2.849 0.471; H 1.804 1.623 -1.585; O -1.341 -1.070 -3.805; H -1.035 -1.815 -4.367; H -0.958 -1.297 -2.930; O 5.763 0.416 1.632; H 4.961 0.592 2.169; H 6.290 1.227 1.700; O 1.886 3.271 3.334; H 0.957 2.969 3.436; H 2.396 2.443 3.182; O -3.872 0.753 1.034; H -4.082 1.696 0.964; H -3.158 0.598 0.360; O 1.455 3.958 0.745; H 1.679 3.802 1.704; H 1.239 4.899 0.664; O 4.362 0.269 -0.844; H 3.943 1.152 -0.909; H 4.886 0.308 -0.015; O -2.167 2.633 -1.836; H -3.064 2.998 -1.873; H -2.262 1.683 -1.542; O -0.442 1.528 -3.806; H -1.132 2.010 -3.303; H -0.804 0.616 -3.929; O -0.853 2.466 3.241; H -1.400 3.232 3.473; H -0.887 2.419 2.262; O -2.473 0.137 3.344; H -3.051 0.371 2.578; H -1.925 0.942 3.468; O 2.993 2.739 -1.132; H 2.523 3.267 -0.439; H 3.278 3.373 -1.807; O -0.233 -3.454 -4.781; H 0.024 -3.588 -3.839; H -0.889 -4.144 -4.962"}], "run_times": ["a search by a learned potential (OrbMol-v2, with a cheap continuum), with single points by B3LYP-D4 in C-PCM water in PySCF, 2 runs (3 to 21 atoms): 18 to 189 s each on 8 vCPUs (AMD EPYC).", "relaxation of the likeliest forms by B3LYP-D4 in C-PCM water, in PySCF, 3 runs (16 to 18 atoms): 224 to 390 s each on 8 vCPUs (AMD EPYC, Intel Xeon).", "a search by a learned potential (OrbMol-v2, with a cheap continuum), with single points and forces by B3LYP-D4 in C-PCM water in PySCF (21 atoms): 198 s on 8 vCPUs (Intel Xeon).", "relaxation of the likeliest forms by B3LYP-D4 in C-PCM water, in PySCF (3 atoms): 17 s on 4 vCPUs (AMD EPYC).", "vibrations by B3LYP-D4 in C-PCM water, in PySCF, 2 runs (3 to 12 atoms): 5 to 289 s each on 4 vCPUs (AMD EPYC).", "def2-TZVPD single points in PySCF, in four functionals in SMD water, and in ωB97M-V also in C-PCM and a vacuum, 9 runs (3 to 22 atoms): 11 to 1,119 s each on 4 vCPUs (AMD EPYC).", "vibrations by B3LYP-D4 in C-PCM water, in PySCF, 6 runs (15 to 28 atoms): 174 to 1,642 s each on 16 vCPUs (AMD EPYC, Intel Xeon).", "a search for forms with more bound waters by a learned potential (OrbMol-v2, with a cheap continuum), with single points by B3LYP-D4 in C-PCM water in PySCF (21 atoms): 81 s on 8 vCPUs (Intel Xeon).", "a search of outer waters by a learned potential (OrbMol-v2, with a cheap continuum), 8 runs (51 to 64 atoms): 812 to 1,698 s each on 32 vCPUs (AMD EPYC).", "relaxation with outer waters by B3LYP-D4 in C-PCM water, in PySCF, 9 runs (51 to 52 atoms): 617 to 1,354 s each on 16 vCPUs (AMD EPYC, Intel Xeon).", "a search of outer waters by a learned potential (OrbMol-v2, with a cheap continuum), with a closed-shell stand-in for the centre, 5 runs (51 to 64 atoms): 748 to 2,517 s each on 32 vCPUs (AMD EPYC, Intel Xeon).", "vibrations with outer waters by B3LYP-D4 in C-PCM water, in PySCF, 15 runs (51 to 61 atoms): 1,195 to 6,113 s each on 32 vCPUs (AMD EPYC, Intel Xeon).", "def2-TZVPD single points in PySCF, in three functionals in SMD water, 6 runs (51 to 52 atoms): 759 to 1,027 s each on 16 vCPUs (AMD EPYC, Intel Xeon).", "a search by a learned potential (OrbMol-v2, with a cheap continuum), with single points by B3LYP-D4 in C-PCM water in PySCF (16 atoms): 232 s on 16 vCPUs (AMD EPYC).", "a search by a learned potential (OrbMol-v2, with a cheap continuum), with single points and forces by B3LYP-D4 in C-PCM water in PySCF, 2 runs (16 to 34 atoms): 139 to 1,105 s each on 16 vCPUs (AMD EPYC, Intel Xeon).", "relaxation of the likeliest forms by B3LYP-D4 in C-PCM water, in PySCF (31 atoms): 1,047 s on 16 vCPUs (AMD EPYC).", "def2-TZVPD single points in PySCF, in four functionals in SMD water, and in ωB97M-V also in C-PCM and a vacuum, 3 runs (25 to 28 atoms): 560 to 821 s each on 8 vCPUs (AMD EPYC).", "relaxation with outer waters by B3LYP-D4 in C-PCM water, in PySCF, 4 runs (61 to 64 atoms): 1,036 to 2,346 s each on 32 vCPUs (AMD EPYC, Intel Xeon).", "def2-TZVPD single points in PySCF, in three functionals in SMD water, 2 runs (61 to 64 atoms): 1,359 to 1,545 s each on 32 vCPUs (Intel Xeon)."]}